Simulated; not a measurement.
{"material": "amorphous Lu₀.₆Ta₀.₄O₁.₉ on monolayer WSe₂", "family": "amorphous insulators on monolayer channels", "design": {"channel": "WSe2", "host": "Lu", "guest": "Ta", "share": 0.4, "nitrogen": 0}, "what": "one periodic stack of amorphous Lu₀.₆Ta₀.₄O₁.₉ and monolayer WSe₂, with two interfaces", "formula": "Lu24Ta16W12H8O80Se24", "method": "A stack is periodic, with one perfect trigonal prismatic sheet of 12 formula units between the two faces of a film of the insulator. The film was melted and quenched alone by the learned potential PET-MAD, with every mass set to 25 u, and four hydrogens on each face, which extra anions balance (two H₂O in an oxide). Restraints kept it within 21 Å, the anions apart, and each hydrogen on an anion near its face. That potential, with D3's dispersion, laid the sheet on the film and set the stack's height. Then r²SCAN+rVV10 relaxed its atoms for up to about eight steps at Γ, and r²SCAN at one other k-point lined up the sheet and the film's middle by the potentials at their atoms. The insulator's edges are medians over 6 cells of the glass alone, which PET-MAD quenched and r²SCAN relaxed. They are from PBE0 with 1/ε∞ of exact exchange, in one snapshot of PET-MAD's zero-point and 300 K vibrations. The sheet is cut from the 2H crystal, as r²SCAN+rVV10 relaxes that. Its edges are the free sheet's in HSE06, each moved as spin–orbit coupling moves r²SCAN's. The code is our DFT code, but for the crystal, the spin–orbit shifts and the glass's ε∞, which are VASP's.", "check_against_measurements": {"summary": "This method failed its check, against 20 barriers for holes by photoemission on MoS₂ and WS₂ of one or more layers. A change of insulator was 1.31 eV off (root mean square), where 0.5 was allowed and predicting no change gives 1.28. The values were 1.0 eV off, and the worst, one each of TiO₂ and ZnO, 2.5 eV. Three changes of channel on silica were 0.95 eV off, against 0.57. Six conduction edges by internal photoemission were from 0.4 eV too low to 1.4 eV too high. These figures are from before hydrogen was tethered to the anions in the melt. The channel's gap, which the barrier for electrons subtracts, is unchecked, as are the density, the permittivity and the bonds.", "properties": {}}, "caveats": ["The barriers rest on the dipoles of the film's faces, which the potential and the assumed amount of hydrogen set, and the standard errors leave that out. The potential feels no long-range field, and nothing keeps a film unpolarised. So a stack's barriers are for the film's middle, between faces whose own can differ by 2 eV. An insulator that is grown on a sheet may meet it quite differently, and its screening of the sheet's gap isn't included.", "A stack has a gap if r²SCAN gives it over 0.3 eV at its one k-point. The others are averaged in, and the mean is unsound if they are the majority.", "By our own rule, a cell is partly crystallised if its cations' strongest Bragg peak is over half a perfect crystal's. Glassy ones have 0.15 to 0.4 of it, and some lie between.", "The hybrid's gaps of these glasses can miss those of real films by about 2 eV either way. Silica's is 9.9 eV against a measured 8.9 (Afanas'ev and Stesmans, 2000).", "The quick quench leaves defects in some films, such as molecules of water, or silicon with under four anions."], "this_stack": {"electron_barrier_ev": 1.645, "hole_barrier_ev": 2.536, "r2scan_gap_at_one_k_point_ev": 2.263}, "mean_of_all_stacks": {"electron_barrier_ev": 1.62, "hole_barrier_ev": 2.561, "percent_with_a_gap": 100.0}, "partly_crystallised": false, "strongest_bragg_peak_of_the_cations": 0.268, "closest_pair_across_without_hydrogen": {"atoms": "Se–O", "angstrom": 2.97}, "hydrogens_on_no_anion": 0, "oxygens_with_two_or_more_hydrogens": 1, "quench_ps": 14.7, "structure_from_learned_potential": {"lattice_angstrom": [[11.424, 0.0, 0.0], [-5.712, 9.894, 0.0], [0.0, 0.0, 24.0]], "sites_fractional": [["W", 0.1625, 0.673, 0.0725], ["Se", 0.8315, 0.3399, 0.0034], ["Se", 0.8289, 0.3399, 0.1417], ["W", 0.3308, 0.0098, 0.072], ["Se", 0.9975, 0.6727, 0.0022], ["Se", 0.9956, 0.6739, 0.1409], ["W", 0.1636, 0.1741, 0.0715], ["Se", 0.8301, 0.8403, 0.0017], ["Se", 0.829, 0.8396, 0.1387], ["W", 0.3298, 0.5059, 0.072], ["Se", 0.9972, 0.175, 0.0026], ["Se", 0.9965, 0.172, 0.1413], ["W", 0.4978, 0.8404, 0.0717], ["Se", 0.1622, 0.5056, 0.004], ["Se", 0.164, 0.507, 0.142], ["W", 0.4971, 0.3402, 0.0715], ["Se", 0.1642, 0.0078, 0.002], ["Se", 0.1624, 0.0076, 0.1401], ["W", 0.6629, 0.6718, 0.0708], ["Se", 0.3303, 0.3406, 0.0022], ["Se", 0.3301, 0.3397, 0.1411], ["W", 0.83, 0.0078, 0.0709], ["Se", 0.4961, 0.6727, 0.0026], ["Se", 0.4976, 0.672, 0.1401], ["W", 0.6636, 0.174, 0.0718], ["Se", 0.3299, 0.842, 0.0043], ["Se", 0.3306, 0.8417, 0.1407], ["W", 0.8297, 0.5061, 0.0718], ["Se", 0.4977, 0.1741, 0.0019], ["Se", 0.4975, 0.175, 0.1413], ["W", 0.9972, 0.8402, 0.0708], ["Se", 0.6641, 0.5058, 0.0018], ["Se", 0.663, 0.5067, 0.1409], ["W", 0.9962, 0.3396, 0.0731], ["Se", 0.6627, 0.0071, 0.0019], ["Se", 0.6642, 0.007, 0.1409], ["Lu", 0.6785, 0.511, 0.5493], ["O", 0.3797, 0.1211, 0.5015], ["O", 0.8593, 0.7249, 0.7031], ["Ta", 0.8218, 0.5533, 0.7094], ["Ta", 0.6449, 0.9983, 0.8408], ["O", 0.3691, 0.0598, 0.2838], ["Lu", 0.0439, 0.002, 0.5305], ["Lu", 0.4819, 0.7232, 0.7688], ["O", 0.9144, 0.3707, 0.2815], ["O", 0.8709, 0.8553, 0.4819], ["Ta", 0.6817, 0.0393, 0.5892], ["O", 0.2932, 0.7349, 0.5824], ["Lu", 0.1457, 0.5161, 0.7095], ["O", 0.7415, 0.7093, 0.5851], ["O", 0.6895, 0.207, 0.6332], ["O", 0.2831, 0.6473, 0.4763], ["Lu", 0.6554, 0.4842, 0.4029], ["O", 0.5471, 0.821, 0.8641], ["O", 0.3228, 0.8715, 0.4646], ["O", 0.2872, 0.5649, 0.3846], ["O", 0.4592, 0.7863, 0.2514], ["O", 0.9499, 0.9043, 0.2612], ["O", 0.3245, 0.6869, 0.9059], ["O", 0.1916, 0.6645, 0.3215], ["O", 0.0658, 0.6484, 0.4245], ["O", 0.0942, 0.2422, 0.8649], ["O", 0.6131, 0.6185, 0.4941], ["O", 0.7336, 0.3451, 0.5345], ["O", 0.1886, 0.9665, 0.5813], ["O", 0.5749, 0.0709, 0.5311], ["O", 0.1337, 0.9403, 0.4656], ["O", 0.9807, 0.5511, 0.7267], ["O", 0.01, 0.9117, 0.3569], ["O", 0.7244, 0.3185, 0.4274], ["O", 0.7295, 0.4796, 0.7818], ["Lu", 0.198, 0.5277, 0.5472], ["Ta", 0.79, 0.31, 0.3392], ["O", 0.9917, 0.5068, 0.5559], ["O", 0.9988, 0.3676, 0.6468], ["Ta", 0.5698, 0.5059, 0.7756], ["O", 0.1596, 0.8639, 0.256], ["O", 0.3991, 0.4957, 0.7502], ["O", 0.3012, 0.5427, 0.6353], ["O", 0.596, 0.8236, 0.4655], ["Ta", 0.7068, 0.8017, 0.5194], ["O", 0.8177, 0.5772, 0.47], ["O", 0.8514, 0.2017, 0.5663], ["Ta", 0.2751, 0.9839, 0.779], ["Lu", 0.179, 0.0577, 0.6568], ["O", 0.2763, 0.2541, 0.6966], ["O", 0.7969, 0.4832, 0.6342], ["Ta", 0.017, 0.239, 0.4365], ["O", 0.3371, 0.7429, 0.7052], ["O", 0.6317, 0.6765, 0.8008], ["O", 0.7357, 0.9018, 0.3536], ["O", 0.9519, 0.3717, 0.3889], ["Lu", 0.3, 0.3198, 0.3358], ["Lu", 0.6152, 0.093, 0.7084], ["O", 0.5075, 0.0954, 0.4203], ["Lu", 0.3399, 0.8561, 0.291], ["O", 0.6076, 0.494, 0.6982], ["Ta", 0.3037, 0.0151, 0.4296], ["Lu", 0.1116, 0.4527, 0.3193], ["Lu", 0.6358, 0.9837, 0.4013], ["O", 0.7527, 0.0299, 0.6619], ["O", 0.2067, 0.0894, 0.801], ["O", 0.9798, 0.0013, 0.6673], ["Ta", 0.8583, 0.3657, 0.6007], ["O", 0.7773, 0.3437, 0.8758], ["Lu", 0.9208, 0.4626, 0.4677], ["O", 0.263, 0.6115, 0.7932], ["O", 0.8363, 0.9785, 0.5682], ["O", 0.6849, 0.3924, 0.3307], ["Lu", 0.3273, 0.2825, 0.5284], ["O", 0.4571, 0.1025, 0.7599], ["Ta", 0.5859, 0.2215, 0.4825], ["Lu", 0.3456, 0.9319, 0.5536], ["O", 0.6035, 0.941, 0.7655], ["Lu", 0.4527, 0.644, 0.3147], ["Lu", 0.6057, 0.2646, 0.8241], ["O", 0.1511, 0.1876, 0.587], ["O", 0.2015, 0.9214, 0.7118], ["O", 0.2819, 0.1307, 0.3738], ["O", 0.587, 0.8372, 0.5779], ["O", 0.4822, 0.3819, 0.5882], ["O", 0.4779, 0.4971, 0.378], ["O", 0.0524, 0.3747, 0.4877], ["O", 0.5362, 0.3583, 0.4772], ["Lu", 0.7773, 0.8352, 0.656], ["Lu", 0.9225, 0.3117, 0.8209], ["O", 0.2934, 0.4631, 0.2832], ["Ta", 0.1993, 0.6631, 0.8518], ["O", 0.1159, 0.1707, 0.4746], ["O", 0.4388, 0.8231, 0.3662], ["O", 0.0376, 0.5125, 0.8644], ["Lu", 0.9759, 0.1657, 0.6289], ["Lu", 0.4333, 0.5951, 0.4516], ["O", 0.8318, 0.105, 0.8546], ["O", 0.0842, 0.342, 0.7607], ["O", 0.239, 0.8864, 0.3682], ["Lu", 0.9611, 0.7651, 0.4278], ["O", 0.4638, 0.3496, 0.8193], ["O", 0.6523, 0.6973, 0.2781], ["Ta", 0.4215, 0.7509, 0.6387], ["O", 0.1156, 0.2817, 0.3676], ["O", 0.7386, 0.2249, 0.7733], ["O", 0.2154, 0.8321, 0.8299], ["O", 0.1849, 0.154, 0.2775], ["O", 0.7935, 0.6794, 0.3694], ["Lu", 0.2394, 0.2905, 0.7798], ["O", 0.8365, 0.1123, 0.4396], ["O", 0.6846, 0.1265, 0.3331], ["O", 0.4913, 0.9548, 0.633], ["Ta", 0.8035, 0.8095, 0.3185], ["Ta", 0.1648, 0.0029, 0.3098], ["O", 0.5578, 0.7275, 0.6812], ["Lu", 0.4154, 0.4404, 0.6585], ["Ta", 0.2535, 0.7136, 0.4067], ["O", 0.5464, 0.075, 0.865], ["O", 0.3272, 0.4581, 0.5145], ["H", 0.5401, 0.8302, 0.2294], ["H", 0.9334, 0.9119, 0.2221], ["H", 0.444, 0.1335, 0.3027], ["H", 0.0727, 0.7865, 0.2486], ["H", 0.0021, 0.1607, 0.8647], ["H", 0.1204, 0.2531, 0.9038], ["H", 0.4276, 0.7477, 0.8931], ["H", 0.8304, 0.4336, 0.8904]]}, "structure_after_r2scan": {"lattice_angstrom": [[11.424, 0.0, 0.0], [-5.712, 9.894, 0.0], [0.0, 0.0, 24.0]], "sites_fractional": [["W", 0.1436, 0.6683, 0.0751], ["Se", 0.8112, 0.3349, 0.0057], ["Se", 0.8089, 0.3347, 0.1451], ["W", 0.3107, 0.0037, 0.0748], ["Se", 0.9776, 0.6678, 0.0049], ["Se", 0.9761, 0.6688, 0.144], ["W", 0.1437, 0.1689, 0.0741], ["Se", 0.8107, 0.835, 0.0039], ["Se", 0.809, 0.8342, 0.1423], ["W", 0.3097, 0.5013, 0.0744], ["Se", 0.9771, 0.1703, 0.0049], ["Se", 0.9767, 0.167, 0.1443], ["W", 0.4773, 0.8342, 0.0741], ["Se", 0.1413, 0.5002, 0.0059], ["Se", 0.1443, 0.502, 0.1452], ["W", 0.4772, 0.3352, 0.074], ["Se", 0.1447, 0.0027, 0.0043], ["Se", 0.1435, 0.0034, 0.1435], ["W", 0.6437, 0.6669, 0.0735], ["Se", 0.3102, 0.3356, 0.0044], ["Se", 0.3103, 0.3348, 0.144], ["W", 0.8105, 0.002, 0.0735], ["Se", 0.4774, 0.6672, 0.0048], ["Se", 0.4776, 0.6661, 0.1431], ["W", 0.6435, 0.1689, 0.0744], ["Se", 0.3099, 0.8369, 0.006], ["Se", 0.3117, 0.8364, 0.144], ["W", 0.8099, 0.501, 0.0747], ["Se", 0.4772, 0.1687, 0.0045], ["Se", 0.4777, 0.17, 0.1443], ["W", 0.9778, 0.8359, 0.0737], ["Se", 0.6444, 0.5005, 0.0041], ["Se", 0.6431, 0.5014, 0.1441], ["W", 0.9762, 0.335, 0.0758], ["Se", 0.6431, 0.0019, 0.0043], ["Se", 0.6447, 0.0019, 0.1433], ["Lu", 0.6858, 0.5132, 0.5477], ["O", 0.3881, 0.1226, 0.5013], ["O", 0.8642, 0.7262, 0.7028], ["Ta", 0.83, 0.5558, 0.7098], ["Ta", 0.6434, 0.991, 0.8414], ["O", 0.364, 0.0562, 0.2829], ["Lu", 0.0496, 0.002, 0.5304], ["Lu", 0.4861, 0.7225, 0.7686], ["O", 0.9251, 0.3681, 0.2799], ["O", 0.8765, 0.8543, 0.4815], ["Ta", 0.6889, 0.0409, 0.5879], ["O", 0.2978, 0.7347, 0.5819], ["Lu", 0.1534, 0.5186, 0.7088], ["O", 0.7513, 0.7123, 0.5843], ["O", 0.6948, 0.2062, 0.6308], ["O", 0.2874, 0.6466, 0.4761], ["Lu", 0.665, 0.4847, 0.4007], ["O", 0.5363, 0.8125, 0.8615], ["O", 0.3304, 0.8742, 0.463], ["O", 0.303, 0.5761, 0.3826], ["O", 0.4678, 0.7971, 0.2525], ["O", 0.9529, 0.9227, 0.2631], ["O", 0.3103, 0.6743, 0.9097], ["O", 0.1876, 0.6639, 0.3229], ["O", 0.0721, 0.6505, 0.4262], ["O", 0.0978, 0.243, 0.8646], ["O", 0.6169, 0.6196, 0.4948], ["O", 0.7391, 0.3466, 0.5341], ["O", 0.1974, 0.9703, 0.581], ["O", 0.5842, 0.0709, 0.5283], ["O", 0.1404, 0.9402, 0.4669], ["O", 0.9919, 0.558, 0.7248], ["O", 0.0095, 0.9204, 0.3585], ["O", 0.7333, 0.3142, 0.4264], ["O", 0.7414, 0.4861, 0.7832], ["Lu", 0.202, 0.5261, 0.5469], ["Ta", 0.8011, 0.3086, 0.3378], ["O", 0.9973, 0.5092, 0.5541], ["O", 0.007, 0.3723, 0.6455], ["Ta", 0.5801, 0.5097, 0.7772], ["O", 0.1499, 0.8621, 0.2574], ["O", 0.4078, 0.4968, 0.7511], ["O", 0.3068, 0.5434, 0.6341], ["O", 0.6011, 0.8265, 0.4655], ["Ta", 0.7126, 0.8037, 0.5186], ["O", 0.8223, 0.5776, 0.4679], ["O", 0.86, 0.2047, 0.5662], ["Ta", 0.2835, 0.9872, 0.7786], ["Lu", 0.1856, 0.0598, 0.6564], ["O", 0.2816, 0.2582, 0.6955], ["O", 0.8035, 0.4834, 0.6348], ["Ta", 0.0274, 0.2395, 0.4347], ["O", 0.3439, 0.7435, 0.7049], ["O", 0.6405, 0.682, 0.7999], ["O", 0.7003, 0.8642, 0.3531], ["O", 0.9626, 0.3742, 0.3874], ["Lu", 0.3166, 0.3292, 0.3326], ["Lu", 0.623, 0.0953, 0.7072], ["O", 0.5106, 0.098, 0.4181], ["Lu", 0.3318, 0.8519, 0.2894], ["O", 0.6144, 0.4907, 0.6998], ["Ta", 0.308, 0.0183, 0.428], ["Lu", 0.1241, 0.4572, 0.3179], ["Lu", 0.6355, 0.9832, 0.4004], ["O", 0.7588, 0.0296, 0.6614], ["O", 0.2166, 0.0942, 0.8006], ["O", 0.9853, 0.0015, 0.6649], ["Ta", 0.8646, 0.3687, 0.5995], ["O", 0.7826, 0.336, 0.8753], ["Lu", 0.9278, 0.4633, 0.466], ["O", 0.2706, 0.6109, 0.7935], ["O", 0.8387, 0.981, 0.5662], ["O", 0.6965, 0.3919, 0.3295], ["Lu", 0.334, 0.2827, 0.5288], ["O", 0.4655, 0.1066, 0.758], ["Ta", 0.5928, 0.2226, 0.4811], ["Lu", 0.3514, 0.9322, 0.5518], ["O", 0.6079, 0.9429, 0.7652], ["Lu", 0.4736, 0.6604, 0.315], ["Lu", 0.6137, 0.2663, 0.8217], ["O", 0.1569, 0.189, 0.5866], ["O", 0.2076, 0.9247, 0.7118], ["O", 0.2846, 0.1338, 0.3734], ["O", 0.5921, 0.8358, 0.5784], ["O", 0.4897, 0.3872, 0.588], ["O", 0.4909, 0.5028, 0.3772], ["O", 0.0561, 0.3716, 0.4869], ["O", 0.544, 0.3606, 0.4757], ["Lu", 0.7815, 0.8349, 0.6552], ["Lu", 0.9257, 0.3056, 0.8191], ["O", 0.3114, 0.4771, 0.2827], ["Ta", 0.1997, 0.6612, 0.85], ["O", 0.1236, 0.1703, 0.4743], ["O", 0.4377, 0.8317, 0.364], ["O", 0.0354, 0.5125, 0.8574], ["Lu", 0.9833, 0.1698, 0.6287], ["Lu", 0.439, 0.5952, 0.4513], ["O", 0.8314, 0.099, 0.8527], ["O", 0.0914, 0.3433, 0.7592], ["O", 0.2344, 0.8869, 0.3685], ["Lu", 0.9695, 0.7683, 0.4265], ["O", 0.4744, 0.3524, 0.8206], ["O", 0.6661, 0.6919, 0.2731], ["Ta", 0.4277, 0.7526, 0.6376], ["O", 0.1355, 0.2929, 0.3683], ["O", 0.75, 0.2366, 0.768], ["O", 0.224, 0.8331, 0.8279], ["O", 0.1915, 0.1615, 0.2763], ["O", 0.8063, 0.678, 0.3653], ["Lu", 0.2481, 0.2934, 0.779], ["O", 0.8482, 0.1073, 0.433], ["O", 0.6979, 0.1247, 0.332], ["O", 0.4969, 0.9557, 0.6315], ["Ta", 0.8047, 0.8078, 0.3177], ["Ta", 0.1619, 0.0073, 0.3094], ["O", 0.5607, 0.7216, 0.6798], ["Lu", 0.4266, 0.4476, 0.6589], ["Ta", 0.2591, 0.7164, 0.4068], ["O", 0.5499, 0.0756, 0.862], ["O", 0.3311, 0.4562, 0.5134], ["H", 0.5454, 0.851, 0.2295], ["H", 0.9428, 0.9467, 0.2256], ["H", 0.4407, 0.1306, 0.3007], ["H", 0.0621, 0.7849, 0.2503], ["H", 0.0106, 0.1571, 0.8673], ["H", 0.1335, 0.2628, 0.9022], ["H", 0.4094, 0.7305, 0.8984], ["H", 0.8384, 0.4271, 0.8884]]}, "definitions": "The barrier for holes is the channel's valence edge less the insulator's, and that for electrons is the insulator's conduction edge less the channel's. By our own rule, the glass's valence edge passes over one filled level for every 20 anions, which in oxides usually puts it 0.2 to 0.7 eV under the highest, and with nitrogen can put it further. Its conduction edge passes over up to as many empty levels that are spread over fewer than ten atoms.", "run_times": ["r²SCAN and HSE06 on the channel in our DFT code, 2 runs (3 to 12 atoms): 24 to 45 s each on 16 vCPUs (AMD EPYC, Intel Xeon).", "melt, quench and vibrations of the glass with PET-MAD, 6 runs (99 atoms): 1,550 to 3,095 s each on 4 vCPUs (AMD EPYC).", "r²SCAN relaxation of the glass in our DFT code, 6 runs (99 atoms): 196 to 558 s each on 16 vCPUs (AMD EPYC, Intel Xeon).", "levels of the glass in our DFT code, once with HSE06 and twice with dielectric-dependent PBE0, 6 runs (99 atoms): 344 to 641 s each on 16 vCPUs (AMD EPYC).", "melt and quench of the film with PET-MAD, 16 runs (128 atoms): 2,063 to 2,522 s each on 4 vCPUs (AMD EPYC).", "relaxation of the sheet on the film with PET-MAD and D3, 16 runs (164 atoms): 469 to 928 s each on 4 vCPUs (AMD EPYC).", "r²SCAN+rVV10 relaxation of the stack in our DFT code, 16 runs (164 atoms): 103 to 261 s each on 16 vCPUs (AMD EPYC)."]}